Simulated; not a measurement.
{"series": "Quadrupole couplings: perfect cells of amorphous In–Ga–Zn oxides in which Zn is 1/5 of the cations", "what_changes": "how much of the rest is Ga, in place of In, and the rate of cooling where the members' names differ in it", "about": "These values are gathered from the members' own records, and the series may have further members that aren't given here. A pair of members is compared in the methods that have both. The methods disagree on it if two put it in opposite orders, each by more than any stated margin, and it's otherwise too close to tell if one is within that margin. Signs are counted likewise. A percentage is null where the mean size is within the margin. Agreement between methods doesn't show that they're right.", "quantities": [{"quantity": "the mean over a film of the mean size of ¹¹⁵In's C_Q over a cell's atoms, in MHz", "methods_and_checks": ["Plane-wave PAW DFT in VASP 6.6.1, with the potentials In_d, Ga_d_GW, Zn, O and H, at 450 eV, in a periodic amorphous cell of about 72 metal atoms, made self-consistent at the one k-point (¼, ¼, ¼). Each run begins with a rough one in PBEsol, which in a charged cell gives a BRMIX warning, as it starts from neutral atoms. Every run is a single point at a structure that r²SCAN relaxed in our DFT code, in a cell that a learned potential had quenched. r²SCAN and LAK are meta-GGAs, and HSE06 is a screened hybrid. A quadrupole coupling, as NMR sees it, is C_Q = eQV_zz/h, where V_zz is the largest principal value in size of the electric field gradient at the nucleus, with the atoms at rest and no spin. η is that tensor's asymmetry, from 0 to 1, and near 1 the sign of C_Q means little. Q is 2.85783 for ²H, −25.58 for ¹⁷O, 772 for ¹¹⁵In, 107 for ⁷¹Ga and 122 for ⁶⁷Zn, in mb (Pyykkö, Mol. Phys. 116, 1328, 2018), the last good to 8%. The cores are frozen, so their polarisation is left out. Semicore r²SCAN frees the s and p shells under the metals' d shells, with their _sv_GW potentials at 520 eV. In, Ga and Zn count as bonded to O within 2.65, 2.35 and 2.5 Å, and to H within 2.45, 2.2 and 2.25, and H to O within 1.3. Against PySCF's r²SCAN with all electrons in 11 small molecules, the gradients at In, Ga and Zn were on average 10 to 12% too small with the usual potentials, and 2 to 4% with semicore ones, which free the next s and p shells. With either they were about 4% too small at O, and 3% too large at H. In four cells of amorphous InGaZnO₄, semicore potentials raised In's by 10%, Ga's by 9% and Zn's by 4%. No value here is corrected for that. In five defects' cells with the usual potentials, a cutoff of 600 eV or four k-points moved an element's in r²SCAN by under 1% on average. No larger cell was tried, and no second code has repeated a film. Against seven measured couplings of Zn, Ga and O in crystalline oxides and hydroxides, r²SCAN's median miss was 20%, which misses our bar of 15%, LAK's 20% and HSE06's 18%. r²SCAN's were 20 to 26% too small at three Ga, 43% at the one Zn, and up to 17% too large at three O. With semicore potentials, which we tried afterwards, its median miss was 18%. We found none at In or H, or in a film. The methods share their atoms, so they can agree on a difference that is only the sample's scatter."], "members": [{"member": "In:Ga:Zn = 3:1:1, cooled at 10 K/ps", "note": "Over 8 values, with a standard error of about 3.", "r²SCAN": 201.0, "LAK": 199.0, "HSE06": 212.0, "semicore r²SCAN": 219.0}, {"member": "In:Ga:Zn = 2:2:1, cooled at 10 K/ps", "note": "Over 8 values, with a standard error of about 5.", "r²SCAN": 208.0, "LAK": 206.0, "HSE06": 220.0, "semicore r²SCAN": 227.0}], "agreement": {"margin": 7.0, "all methods": {"on_each_member's_sign": {"agree": 2, "disagree": 0}, "on_each_pair's_order": {"agree": 0, "disagree": 0, "too_close_to_tell": 1}}, "LAK against r²SCAN": {"on_each_member's_sign": {"agree": 2, "disagree": 0}, "on_each_pair's_order": {"agree": 0, "disagree": 0, "too_close_to_tell": 1}, "mean_difference": -2.0, "mean_absolute_difference_as_percent_of_the_mean_size": 1.0, "mean_absolute_difference_in_changes_between_members_as_percent_of_their_mean_size": null}, "HSE06 against r²SCAN": {"on_each_member's_sign": {"agree": 2, "disagree": 0}, "on_each_pair's_order": {"agree": 0, "disagree": 0, "too_close_to_tell": 1}, "mean_difference": 11.5, "mean_absolute_difference_as_percent_of_the_mean_size": 5.6, "mean_absolute_difference_in_changes_between_members_as_percent_of_their_mean_size": null}, "semicore r²SCAN against r²SCAN": {"on_each_member's_sign": {"agree": 2, "disagree": 0}, "on_each_pair's_order": {"agree": 0, "disagree": 0, "too_close_to_tell": 1}, "mean_difference": 18.5, "mean_absolute_difference_as_percent_of_the_mean_size": 9.0, "mean_absolute_difference_in_changes_between_members_as_percent_of_their_mean_size": null}}}, {"quantity": "the mean over a film of the mean size of ¹⁷O's C_Q over a cell's atoms, in MHz", "methods_and_checks": ["Plane-wave PAW DFT in VASP 6.6.1, with the potentials In_d, Ga_d_GW, Zn, O and H, at 450 eV, in a periodic amorphous cell of about 72 metal atoms, made self-consistent at the one k-point (¼, ¼, ¼). Each run begins with a rough one in PBEsol, which in a charged cell gives a BRMIX warning, as it starts from neutral atoms. Every run is a single point at a structure that r²SCAN relaxed in our DFT code, in a cell that a learned potential had quenched. r²SCAN and LAK are meta-GGAs, and HSE06 is a screened hybrid. A quadrupole coupling, as NMR sees it, is C_Q = eQV_zz/h, where V_zz is the largest principal value in size of the electric field gradient at the nucleus, with the atoms at rest and no spin. η is that tensor's asymmetry, from 0 to 1, and near 1 the sign of C_Q means little. Q is 2.85783 for ²H, −25.58 for ¹⁷O, 772 for ¹¹⁵In, 107 for ⁷¹Ga and 122 for ⁶⁷Zn, in mb (Pyykkö, Mol. Phys. 116, 1328, 2018), the last good to 8%. The cores are frozen, so their polarisation is left out. Semicore r²SCAN frees the s and p shells under the metals' d shells, with their _sv_GW potentials at 520 eV. In, Ga and Zn count as bonded to O within 2.65, 2.35 and 2.5 Å, and to H within 2.45, 2.2 and 2.25, and H to O within 1.3. Against PySCF's r²SCAN with all electrons in 11 small molecules, the gradients at In, Ga and Zn were on average 10 to 12% too small with the usual potentials, and 2 to 4% with semicore ones, which free the next s and p shells. With either they were about 4% too small at O, and 3% too large at H. In four cells of amorphous InGaZnO₄, semicore potentials raised In's by 10%, Ga's by 9% and Zn's by 4%. No value here is corrected for that. In five defects' cells with the usual potentials, a cutoff of 600 eV or four k-points moved an element's in r²SCAN by under 1% on average. No larger cell was tried, and no second code has repeated a film. Against seven measured couplings of Zn, Ga and O in crystalline oxides and hydroxides, r²SCAN's median miss was 20%, which misses our bar of 15%, LAK's 20% and HSE06's 18%. r²SCAN's were 20 to 26% too small at three Ga, 43% at the one Zn, and up to 17% too large at three O. With semicore potentials, which we tried afterwards, its median miss was 18%. We found none at In or H, or in a film. The methods share their atoms, so they can agree on a difference that is only the sample's scatter."], "members": [{"member": "In:Ga:Zn = 3:1:1, cooled at 10 K/ps", "note": "Over 8 values, with a standard error of about 0.06.", "r²SCAN": 3.35, "LAK": 3.12, "HSE06": 3.51, "semicore r²SCAN": 3.34}, {"member": "In:Ga:Zn = 2:2:1, cooled at 10 K/ps", "note": "Over 8 values, with a standard error of about 0.05.", "r²SCAN": 3.97, "LAK": 3.71, "HSE06": 4.13, "semicore r²SCAN": 3.97}], "agreement": {"margin": 0.08, "all methods": {"on_each_member's_sign": {"agree": 2, "disagree": 0}, "on_each_pair's_order": {"agree": 1, "disagree": 0}}, "LAK against r²SCAN": {"on_each_member's_sign": {"agree": 2, "disagree": 0}, "on_each_pair's_order": {"agree": 1, "disagree": 0}, "mean_difference": -0.245, "mean_absolute_difference_as_percent_of_the_mean_size": 6.7, "mean_absolute_difference_in_changes_between_members_as_percent_of_their_mean_size": 4.8}, "HSE06 against r²SCAN": {"on_each_member's_sign": {"agree": 2, "disagree": 0}, "on_each_pair's_order": {"agree": 1, "disagree": 0}, "mean_difference": 0.16, "mean_absolute_difference_as_percent_of_the_mean_size": 4.4, "mean_absolute_difference_in_changes_between_members_as_percent_of_their_mean_size": 0.0}, "semicore r²SCAN against r²SCAN": {"on_each_member's_sign": {"agree": 2, "disagree": 0}, "on_each_pair's_order": {"agree": 1, "disagree": 0}, "mean_difference": -0.005, "mean_absolute_difference_as_percent_of_the_mean_size": 0.1, "mean_absolute_difference_in_changes_between_members_as_percent_of_their_mean_size": 1.6}}}, {"quantity": "the mean over a film of the mean size of ⁶⁷Zn's C_Q over a cell's atoms, in MHz", "methods_and_checks": ["Plane-wave PAW DFT in VASP 6.6.1, with the potentials In_d, Ga_d_GW, Zn, O and H, at 450 eV, in a periodic amorphous cell of about 72 metal atoms, made self-consistent at the one k-point (¼, ¼, ¼). Each run begins with a rough one in PBEsol, which in a charged cell gives a BRMIX warning, as it starts from neutral atoms. Every run is a single point at a structure that r²SCAN relaxed in our DFT code, in a cell that a learned potential had quenched. r²SCAN and LAK are meta-GGAs, and HSE06 is a screened hybrid. A quadrupole coupling, as NMR sees it, is C_Q = eQV_zz/h, where V_zz is the largest principal value in size of the electric field gradient at the nucleus, with the atoms at rest and no spin. η is that tensor's asymmetry, from 0 to 1, and near 1 the sign of C_Q means little. Q is 2.85783 for ²H, −25.58 for ¹⁷O, 772 for ¹¹⁵In, 107 for ⁷¹Ga and 122 for ⁶⁷Zn, in mb (Pyykkö, Mol. Phys. 116, 1328, 2018), the last good to 8%. The cores are frozen, so their polarisation is left out. Semicore r²SCAN frees the s and p shells under the metals' d shells, with their _sv_GW potentials at 520 eV. In, Ga and Zn count as bonded to O within 2.65, 2.35 and 2.5 Å, and to H within 2.45, 2.2 and 2.25, and H to O within 1.3. Against PySCF's r²SCAN with all electrons in 11 small molecules, the gradients at In, Ga and Zn were on average 10 to 12% too small with the usual potentials, and 2 to 4% with semicore ones, which free the next s and p shells. With either they were about 4% too small at O, and 3% too large at H. In four cells of amorphous InGaZnO₄, semicore potentials raised In's by 10%, Ga's by 9% and Zn's by 4%. No value here is corrected for that. In five defects' cells with the usual potentials, a cutoff of 600 eV or four k-points moved an element's in r²SCAN by under 1% on average. No larger cell was tried, and no second code has repeated a film. Against seven measured couplings of Zn, Ga and O in crystalline oxides and hydroxides, r²SCAN's median miss was 20%, which misses our bar of 15%, LAK's 20% and HSE06's 18%. r²SCAN's were 20 to 26% too small at three Ga, 43% at the one Zn, and up to 17% too large at three O. With semicore potentials, which we tried afterwards, its median miss was 18%. We found none at In or H, or in a film. The methods share their atoms, so they can agree on a difference that is only the sample's scatter."], "members": [{"member": "In:Ga:Zn = 3:1:1, cooled at 10 K/ps", "note": "Over 8 values, with a standard error of about 0.8.", "r²SCAN": 22.2, "LAK": 22.6, "HSE06": 22.7, "semicore r²SCAN": 23.0}, {"member": "In:Ga:Zn = 2:2:1, cooled at 10 K/ps", "note": "Over 8 values, with a standard error of about 0.8.", "r²SCAN": 20.3, "LAK": 20.6, "HSE06": 20.9, "semicore r²SCAN": 21.1}], "agreement": {"margin": 1.2, "all methods": {"on_each_member's_sign": {"agree": 2, "disagree": 0}, "on_each_pair's_order": {"agree": 1, "disagree": 0}}, "LAK against r²SCAN": {"on_each_member's_sign": {"agree": 2, "disagree": 0}, "on_each_pair's_order": {"agree": 1, "disagree": 0}, "mean_difference": 0.35, "mean_absolute_difference_as_percent_of_the_mean_size": 1.6, "mean_absolute_difference_in_changes_between_members_as_percent_of_their_mean_size": 5.3}, "HSE06 against r²SCAN": {"on_each_member's_sign": {"agree": 2, "disagree": 0}, "on_each_pair's_order": {"agree": 1, "disagree": 0}, "mean_difference": 0.55, "mean_absolute_difference_as_percent_of_the_mean_size": 2.6, "mean_absolute_difference_in_changes_between_members_as_percent_of_their_mean_size": 5.3}, "semicore r²SCAN against r²SCAN": {"on_each_member's_sign": {"agree": 2, "disagree": 0}, "on_each_pair's_order": {"agree": 1, "disagree": 0}, "mean_difference": 0.8, "mean_absolute_difference_as_percent_of_the_mean_size": 3.8, "mean_absolute_difference_in_changes_between_members_as_percent_of_their_mean_size": 0.0}}}, {"quantity": "the mean over a film of the mean size of ⁷¹Ga's C_Q over a cell's atoms, in MHz", "methods_and_checks": ["Plane-wave PAW DFT in VASP 6.6.1, with the potentials In_d, Ga_d_GW, Zn, O and H, at 450 eV, in a periodic amorphous cell of about 72 metal atoms, made self-consistent at the one k-point (¼, ¼, ¼). Each run begins with a rough one in PBEsol, which in a charged cell gives a BRMIX warning, as it starts from neutral atoms. Every run is a single point at a structure that r²SCAN relaxed in our DFT code, in a cell that a learned potential had quenched. r²SCAN and LAK are meta-GGAs, and HSE06 is a screened hybrid. A quadrupole coupling, as NMR sees it, is C_Q = eQV_zz/h, where V_zz is the largest principal value in size of the electric field gradient at the nucleus, with the atoms at rest and no spin. η is that tensor's asymmetry, from 0 to 1, and near 1 the sign of C_Q means little. Q is 2.85783 for ²H, −25.58 for ¹⁷O, 772 for ¹¹⁵In, 107 for ⁷¹Ga and 122 for ⁶⁷Zn, in mb (Pyykkö, Mol. Phys. 116, 1328, 2018), the last good to 8%. The cores are frozen, so their polarisation is left out. Semicore r²SCAN frees the s and p shells under the metals' d shells, with their _sv_GW potentials at 520 eV. In, Ga and Zn count as bonded to O within 2.65, 2.35 and 2.5 Å, and to H within 2.45, 2.2 and 2.25, and H to O within 1.3. Against PySCF's r²SCAN with all electrons in 11 small molecules, the gradients at In, Ga and Zn were on average 10 to 12% too small with the usual potentials, and 2 to 4% with semicore ones, which free the next s and p shells. With either they were about 4% too small at O, and 3% too large at H. In four cells of amorphous InGaZnO₄, semicore potentials raised In's by 10%, Ga's by 9% and Zn's by 4%. No value here is corrected for that. In five defects' cells with the usual potentials, a cutoff of 600 eV or four k-points moved an element's in r²SCAN by under 1% on average. No larger cell was tried, and no second code has repeated a film. Against seven measured couplings of Zn, Ga and O in crystalline oxides and hydroxides, r²SCAN's median miss was 20%, which misses our bar of 15%, LAK's 20% and HSE06's 18%. r²SCAN's were 20 to 26% too small at three Ga, 43% at the one Zn, and up to 17% too large at three O. With semicore potentials, which we tried afterwards, its median miss was 18%. We found none at In or H, or in a film. The methods share their atoms, so they can agree on a difference that is only the sample's scatter."], "members": [{"member": "In:Ga:Zn = 3:1:1, cooled at 10 K/ps", "note": "Over 8 values, with a standard error of about 0.6.", "r²SCAN": 16.9, "LAK": 17.0, "HSE06": 17.5, "semicore r²SCAN": 18.4}, {"member": "In:Ga:Zn = 2:2:1, cooled at 10 K/ps", "note": "Over 8 values, with a standard error of about 0.2.", "r²SCAN": 16.1, "LAK": 16.2, "HSE06": 16.7, "semicore r²SCAN": 17.5}], "agreement": {"margin": 0.8, "all methods": {"on_each_member's_sign": {"agree": 2, "disagree": 0}, "on_each_pair's_order": {"agree": 0, "disagree": 0, "too_close_to_tell": 1}}, "LAK against r²SCAN": {"on_each_member's_sign": {"agree": 2, "disagree": 0}, "on_each_pair's_order": {"agree": 0, "disagree": 0, "too_close_to_tell": 1}, "mean_difference": 0.1, "mean_absolute_difference_as_percent_of_the_mean_size": 0.6, "mean_absolute_difference_in_changes_between_members_as_percent_of_their_mean_size": null}, "HSE06 against r²SCAN": {"on_each_member's_sign": {"agree": 2, "disagree": 0}, "on_each_pair's_order": {"agree": 0, "disagree": 0, "too_close_to_tell": 1}, "mean_difference": 0.6, "mean_absolute_difference_as_percent_of_the_mean_size": 3.6, "mean_absolute_difference_in_changes_between_members_as_percent_of_their_mean_size": null}, "semicore r²SCAN against r²SCAN": {"on_each_member's_sign": {"agree": 2, "disagree": 0}, "on_each_pair's_order": {"agree": 0, "disagree": 0, "too_close_to_tell": 1}, "mean_difference": 1.45, "mean_absolute_difference_as_percent_of_the_mean_size": 8.8, "mean_absolute_difference_in_changes_between_members_as_percent_of_their_mean_size": null}}}]}